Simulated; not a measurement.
{"formula": "ScAlO3", "space_group": "Pnma", "property": "shifts of the vibrations at Γ with pressure", "method": {"name": "harmonic modes at Γ, from force constants by perturbation theory in r²SCAN, in cells with 2% less and more volume, with the shape and atoms relaxed", "program": "The DFT code, with our own scripts for the modes and their slopes", "known_error": "In our tests on 14 insulators without moments, half of 62 measured slopes, all under 10 cm⁻¹ per GPa, were met within 0.4, and nine in ten within 1.1."}, "notes": ["A Grüneisen parameter is −d ln ν/d ln V, and a slope is that times the frequency over the bulk modulus, both at zero pressure and 0 K.", "In our tests, two codes' Grüneisen parameters differed by up to 0.15 for lines above 170 cm⁻¹, and mostly by up to 0.4 for those from 90 to 150, and none under 90 was compared. For a line near 90 cm⁻¹ that pressure softens fast, they were −5.9 and −4.4.", "Polar modes are taken at their transverse frequencies.", "The remaining notes are on the crystal's structure and ground state.", "The gap in r²SCAN is typically 20 to 30% too narrow, by our tests."], "structure": {"cell": {"a": 5.223, "b": 7.211, "c": 4.929}, "sites": [["Sc", "4c", 0.0695, 0.25, 0.4784], ["Al", "4a", 0, 0, 0], ["O", "4c", 0.4555, 0.25, 0.6208], ["O", "8d", 0.1947, 0.5617, 0.6915]], "relaxed_in": "r²SCAN", "starting_structure": "a measured one from the Crystallography Open Database"}, "values": {"highest_mode_slope_cm-1_per_GPa": 4.3, "highest_mode_gruneisen_parameter": 1.34, "least_gruneisen_parameter_of_modes_from_50_cm-1": 0.88, "modes": [{"frequency_cm-1": 151, "symmetry": "Au", "allowed_in": "neither Raman nor infrared", "gruneisen_parameter": 1.5, "slope_cm-1_per_GPa": 1.0, "kinetic_energy_and_motion": "Sc 47%, O 42%"}, {"frequency_cm-1": 206, "symmetry": "B2u", "allowed_in": "infrared", "gruneisen_parameter": 2.83, "slope_cm-1_per_GPa": 2.6, "kinetic_energy_and_motion": "O 67%, Sc 23%"}, {"frequency_cm-1": 213, "symmetry": "B3g", "allowed_in": "Raman", "gruneisen_parameter": 3.02, "slope_cm-1_per_GPa": 2.8, "kinetic_energy_and_motion": "Sc 78%, O 22%"}, {"frequency_cm-1": 214, "symmetry": "B3u", "allowed_in": "infrared", "gruneisen_parameter": 1.5, "slope_cm-1_per_GPa": 1.4, "kinetic_energy_and_motion": "Sc 69%, Al 22%"}, {"frequency_cm-1": 220, "symmetry": "B2g", "allowed_in": "Raman", "gruneisen_parameter": 1.35, "slope_cm-1_per_GPa": 1.3, "kinetic_energy_and_motion": "Sc 91%"}, {"frequency_cm-1": 225, "symmetry": "Ag", "allowed_in": "Raman", "gruneisen_parameter": 1.57, "slope_cm-1_per_GPa": 1.6, "kinetic_energy_and_motion": "Sc 92%"}, {"frequency_cm-1": 234, "symmetry": "B1g", "allowed_in": "Raman", "gruneisen_parameter": 2.2, "slope_cm-1_per_GPa": 2.3, "kinetic_energy_and_motion": "O 57%, Sc 43%"}, {"frequency_cm-1": 236, "symmetry": "B1u", "allowed_in": "infrared", "gruneisen_parameter": 1.57, "slope_cm-1_per_GPa": 1.6, "kinetic_energy_and_motion": "Sc 67%, Al 24%"}, {"frequency_cm-1": 242, "symmetry": "Ag", "allowed_in": "Raman", "gruneisen_parameter": 1.98, "slope_cm-1_per_GPa": 2.1, "kinetic_energy_and_motion": "O 52%, Sc 48%"}, {"frequency_cm-1": 248, "symmetry": "Au", "allowed_in": "neither Raman nor infrared", "gruneisen_parameter": 1.75, "slope_cm-1_per_GPa": 1.9, "kinetic_energy_and_motion": "Sc 48%, O 34%, Al 19%"}, {"frequency_cm-1": 267, "symmetry": "B1u", "allowed_in": "infrared", "gruneisen_parameter": 1.9, "slope_cm-1_per_GPa": 2.2, "kinetic_energy_and_motion": "Sc 48%, O 45%"}, {"frequency_cm-1": 289, "symmetry": "B2u", "allowed_in": "infrared", "gruneisen_parameter": 1.12, "slope_cm-1_per_GPa": 1.4, "kinetic_energy_and_motion": "Al 53%, Sc 27%, O 21%"}, {"frequency_cm-1": 313, "symmetry": "B3u", "allowed_in": "infrared", "gruneisen_parameter": 2.06, "slope_cm-1_per_GPa": 2.8, "kinetic_energy_and_motion": "Sc 47%, O 40%"}, {"frequency_cm-1": 318, "symmetry": "B2g", "allowed_in": "Raman", "gruneisen_parameter": 1.39, "slope_cm-1_per_GPa": 2.0, "kinetic_energy_and_motion": "Sc 83%, O 17%"}, {"frequency_cm-1": 326, "symmetry": "B1g", "allowed_in": "Raman", "gruneisen_parameter": 1.38, "slope_cm-1_per_GPa": 2.0, "kinetic_energy_and_motion": "O 75%, Sc 25%"}, {"frequency_cm-1": 347, "symmetry": "Au", "allowed_in": "neither Raman nor infrared", "gruneisen_parameter": 1.07, "slope_cm-1_per_GPa": 1.6, "kinetic_energy_and_motion": "Al 77%, O 22%"}, {"frequency_cm-1": 352, "symmetry": "B3u", "allowed_in": "infrared", "gruneisen_parameter": 2.07, "slope_cm-1_per_GPa": 3.2, "kinetic_energy_and_motion": "Al 50%, O 38%"}, {"frequency_cm-1": 353, "symmetry": "Ag", "allowed_in": "Raman", "gruneisen_parameter": 1.26, "slope_cm-1_per_GPa": 2.0, "kinetic_energy_and_motion": "O 51%, Sc 49%"}, {"frequency_cm-1": 357, "symmetry": "Au", "allowed_in": "neither Raman nor infrared", "gruneisen_parameter": 0.99, "slope_cm-1_per_GPa": 1.6, "kinetic_energy_and_motion": "O 53%, Al 47%"}, {"frequency_cm-1": 385, "symmetry": "B2g", "allowed_in": "Raman", "gruneisen_parameter": 0.94, "slope_cm-1_per_GPa": 1.6, "kinetic_energy_and_motion": "O 82%, Sc 18%"}, {"frequency_cm-1": 386, "symmetry": "Ag", "allowed_in": "Raman", "gruneisen_parameter": 1.12, "slope_cm-1_per_GPa": 1.9, "kinetic_energy_and_motion": "O 95%"}, {"frequency_cm-1": 402, "symmetry": "B3u", "allowed_in": "infrared", "gruneisen_parameter": 1.0, "slope_cm-1_per_GPa": 1.8, "kinetic_energy_and_motion": "O 83%"}, {"frequency_cm-1": 403, "symmetry": "B3g", "allowed_in": "Raman", "gruneisen_parameter": 1.09, "slope_cm-1_per_GPa": 1.9, "kinetic_energy_and_motion": "O 78%, Sc 22%"}, {"frequency_cm-1": 409, "symmetry": "B1u", "allowed_in": "infrared", "gruneisen_parameter": 1.67, "slope_cm-1_per_GPa": 3.0, "kinetic_energy_and_motion": "O 48%, Al 45%"}, {"frequency_cm-1": 415, "symmetry": "B1g", "allowed_in": "Raman", "gruneisen_parameter": 2.18, "slope_cm-1_per_GPa": 4.0, "kinetic_energy_and_motion": "O 82%, Sc 18%"}, {"frequency_cm-1": 423, "symmetry": "B1u", "allowed_in": "infrared", "gruneisen_parameter": 1.19, "slope_cm-1_per_GPa": 2.2, "kinetic_energy_and_motion": "O 45%, Al 42%"}, {"frequency_cm-1": 425, "symmetry": "B2g", "allowed_in": "Raman", "gruneisen_parameter": 1.3, "slope_cm-1_per_GPa": 2.4, "kinetic_energy_and_motion": "O 94%"}, {"frequency_cm-1": 426, "symmetry": "B2u", "allowed_in": "infrared", "gruneisen_parameter": 1.9, "slope_cm-1_per_GPa": 3.6, "kinetic_energy_and_motion": "Al 79%, O 19%; stretches Al–O"}, {"frequency_cm-1": 460, "symmetry": "B3u", "allowed_in": "infrared", "gruneisen_parameter": 1.67, "slope_cm-1_per_GPa": 3.4, "kinetic_energy_and_motion": "Al 54%, O 46%; stretches Al–O"}, {"frequency_cm-1": 462, "symmetry": "B2u", "allowed_in": "infrared", "gruneisen_parameter": 1.8, "slope_cm-1_per_GPa": 3.7, "kinetic_energy_and_motion": "O 64%, Al 29%; stretches Al–O"}, {"frequency_cm-1": 464, "symmetry": "B1u", "allowed_in": "infrared", "gruneisen_parameter": 0.94, "slope_cm-1_per_GPa": 1.9, "kinetic_energy_and_motion": "O 55%, Al 45%"}, {"frequency_cm-1": 473, "symmetry": "Au", "allowed_in": "neither Raman nor infrared", "gruneisen_parameter": 1.49, "slope_cm-1_per_GPa": 3.1, "kinetic_energy_and_motion": "O 61%, Al 39%; stretches Al–O"}, {"frequency_cm-1": 475, "symmetry": "B3g", "allowed_in": "Raman", "gruneisen_parameter": 2.52, "slope_cm-1_per_GPa": 5.3, "kinetic_energy_and_motion": "O 100%; stretches Al–O"}, {"frequency_cm-1": 484, "symmetry": "Ag", "allowed_in": "Raman", "gruneisen_parameter": 2.0, "slope_cm-1_per_GPa": 4.3, "kinetic_energy_and_motion": "O 96%; stretches Al–O"}, {"frequency_cm-1": 486, "symmetry": "B3u", "allowed_in": "infrared", "gruneisen_parameter": 1.63, "slope_cm-1_per_GPa": 3.5, "kinetic_energy_and_motion": "O 63%, Al 24%"}, {"frequency_cm-1": 493, "symmetry": "B1g", "allowed_in": "Raman", "gruneisen_parameter": 2.04, "slope_cm-1_per_GPa": 4.4, "kinetic_energy_and_motion": "O 99%; stretches Al–O"}, {"frequency_cm-1": 499, "symmetry": "Ag", "allowed_in": "Raman", "gruneisen_parameter": 1.26, "slope_cm-1_per_GPa": 2.8, "kinetic_energy_and_motion": "O 98%"}, {"frequency_cm-1": 503, "symmetry": "Au", "allowed_in": "neither Raman nor infrared", "gruneisen_parameter": 1.32, "slope_cm-1_per_GPa": 2.9, "kinetic_energy_and_motion": "Al 82%; stretches Al–O"}, {"frequency_cm-1": 506, "symmetry": "B2u", "allowed_in": "infrared", "gruneisen_parameter": 1.03, "slope_cm-1_per_GPa": 2.3, "kinetic_energy_and_motion": "Al 87%; stretches Al–O"}, {"frequency_cm-1": 512, "symmetry": "B1u", "allowed_in": "infrared", "gruneisen_parameter": 1.59, "slope_cm-1_per_GPa": 3.6, "kinetic_energy_and_motion": "O 55%, Al 36%; stretches Al–O"}, {"frequency_cm-1": 553, "symmetry": "B1u", "allowed_in": "infrared", "gruneisen_parameter": 1.35, "slope_cm-1_per_GPa": 3.3, "kinetic_energy_and_motion": "Al 47%, O 45%; stretches Al–O"}, {"frequency_cm-1": 556, "symmetry": "B3g", "allowed_in": "Raman", "gruneisen_parameter": 1.13, "slope_cm-1_per_GPa": 2.8, "kinetic_energy_and_motion": "O 100%"}, {"frequency_cm-1": 583, "symmetry": "B2g", "allowed_in": "Raman", "gruneisen_parameter": 1.2, "slope_cm-1_per_GPa": 3.1, "kinetic_energy_and_motion": "O 98%"}, {"frequency_cm-1": 584, "symmetry": "Ag", "allowed_in": "Raman", "gruneisen_parameter": 1.17, "slope_cm-1_per_GPa": 3.0, "kinetic_energy_and_motion": "O 100%"}, {"frequency_cm-1": 587, "symmetry": "Au", "allowed_in": "neither Raman nor infrared", "gruneisen_parameter": 2.81, "slope_cm-1_per_GPa": 7.3, "kinetic_energy_and_motion": "O 84%, Al 16%; stretches Al–O"}, {"frequency_cm-1": 590, "symmetry": "B3u", "allowed_in": "infrared", "gruneisen_parameter": 1.01, "slope_cm-1_per_GPa": 2.6, "kinetic_energy_and_motion": "Al 56%, O 28%, Sc 15%; stretches Al–O"}, {"frequency_cm-1": 625, "symmetry": "B2g", "allowed_in": "Raman", "gruneisen_parameter": 0.95, "slope_cm-1_per_GPa": 2.6, "kinetic_energy_and_motion": "O 100%"}, {"frequency_cm-1": 627, "symmetry": "B2u", "allowed_in": "infrared", "gruneisen_parameter": 1.71, "slope_cm-1_per_GPa": 4.7, "kinetic_energy_and_motion": "O 88%; stretches Al–O"}, {"frequency_cm-1": 631, "symmetry": "B2u", "allowed_in": "infrared", "gruneisen_parameter": 2.2, "slope_cm-1_per_GPa": 6.1, "kinetic_energy_and_motion": "O 93%; stretches Al–O"}, {"frequency_cm-1": 632, "symmetry": "B1u", "allowed_in": "infrared", "gruneisen_parameter": 0.95, "slope_cm-1_per_GPa": 2.6, "kinetic_energy_and_motion": "O 71%, Al 21%"}, {"frequency_cm-1": 653, "symmetry": "B3u", "allowed_in": "infrared", "gruneisen_parameter": 1.51, "slope_cm-1_per_GPa": 4.3, "kinetic_energy_and_motion": "O 91%; stretches Al–O"}, {"frequency_cm-1": 664, "symmetry": "Au", "allowed_in": "neither Raman nor infrared", "gruneisen_parameter": 1.45, "slope_cm-1_per_GPa": 4.2, "kinetic_energy_and_motion": "O 91%; stretches Al–O"}, {"frequency_cm-1": 691, "symmetry": "B1g", "allowed_in": "Raman", "gruneisen_parameter": 1.41, "slope_cm-1_per_GPa": 4.3, "kinetic_energy_and_motion": "O 88%; stretches Al–O"}, {"frequency_cm-1": 696, "symmetry": "B3u", "allowed_in": "infrared", "gruneisen_parameter": 0.88, "slope_cm-1_per_GPa": 2.7, "kinetic_energy_and_motion": "O 62%, Al 37%"}, {"frequency_cm-1": 698, "symmetry": "B1u", "allowed_in": "infrared", "gruneisen_parameter": 1.22, "slope_cm-1_per_GPa": 3.8, "kinetic_energy_and_motion": "O 87%; stretches Al–O"}, {"frequency_cm-1": 717, "symmetry": "B2g", "allowed_in": "Raman", "gruneisen_parameter": 1.11, "slope_cm-1_per_GPa": 3.5, "kinetic_energy_and_motion": "O 100%; stretches Al–O"}, {"frequency_cm-1": 728, "symmetry": "B3g", "allowed_in": "Raman", "gruneisen_parameter": 1.34, "slope_cm-1_per_GPa": 4.3, "kinetic_energy_and_motion": "O 100%; stretches Al–O"}], "bulk_modulus_GPa": 226, "percent_change_of_axes_for_1_percent_of_volume": {"a": 0.24, "b": 0.44, "c": 0.32}}, "measured": ["Measured: bulk modulus 232 GPa (orthorhombic perovskite, 298 K).", "Measured: bulk modulus 218 GPa (GdFeO3-type perovskite, isothermal, from high-pressure compression)."], "ground_state": {"method": "r²SCAN", "program": "dft", "energy_above_hull_meV_per_atom": 15, "magnetic_order": "none"}, "notes_on_the_results": {"notes": ["A separate calculation of its harmonic spectrum, by frozen waves, found no imaginary mode at its own wavevectors."]}, "run_times": {"this_property": ["r²SCAN relaxation in a fixed cell, 8 runs (20 atoms, 216 k-points): from 8 s (1 step) to 20 s (4 steps) on 16 vCPUs, summing to 1.9 min.", "r²SCAN DFPT Γ-point phonons with their ground state, 3 runs (20 atoms, 72 k-points): 27 s each on 16 vCPUs (AMD EPYC), summing to 81 s.", "Together these used 51 vCPU-minutes."]}}